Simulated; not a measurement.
{"formula": "Ba2PdZnAl6", "space_group": "R-3m", "property": "relaxed structure and formation energy", "method": {"name": "r²SCAN", "program": "dft", "known_error": "On alloys and other crystals with few anions or none in our tests, it missed measured formation enthalpies by 0.05 eV per atom and volumes by 1.5% on average. Its competing phases and elements may have used any of our builds. Put on one zero, their energies agreed within 0.13 meV per atom in nine of ten, but about one magnetic run in fifty ended in another state."}, "notes": ["A learned potential took the relaxation's first steps, and DFT finished it. No distortion of lower symmetry was looked for, except any that an order of spins or orbitals brings, so the crystal may be unstable against one.", "The hull is built from a list of measured and predicted phases of these elements, in the same method. Most of those were relaxed by a learned potential and then loosely by DFT, which in a few left the potential's cell as it was.", "In our tests the cohesive energies of 22 transition metals missed by 0.4 eV per atom on average, and a compound carries its elements' errors in proportion.", "The states at the Fermi level are averaged over about 0.1 eV.", "Our list of phases has no other structure of this formula, so none was compared."], "values": {"formation_energy_eV_per_atom": -0.378, "energy_above_hull_meV_per_atom": 52, "cohesive_energy_eV_per_atom": 3.5, "band_gap_eV": 0.0, "states_at_fermi_level_per_eV_per_atom": 0.29, "unenhanced_sommerfeld_coefficient_mJ_per_K2_per_mol_of_atoms": 0.68, "density_g_per_cm3": 4.3, "volume_Å3_per_atom": 23.49, "magnetic_order": "none", "dimensions_of_bonding": 3, "is_polar": false, "nearest_neighbours_Å": {"Pd–Al": 2.47, "Zn–Al": 2.7, "Ba–Al": 3.59}, "neighbours": {"Ba": "12 Al (3 at 3.59, 6 at 3.70 and 3 at 3.71 Å), 1 Pd at 3.73 Å, 3 Zn at 3.89 Å and 3 Ba at 4.05 Å", "Pd": "6 Al at 2.47 Å and 2 Ba at 3.73 Å", "Zn": "6 Al at 2.70 Å and 6 Ba at 3.89 Å [icosahedron]", "Al": "1 Pd at 2.47 Å, 4 Al (2 at 2.61 and 2 at 2.87 Å), 1 Zn at 2.70 Å and 4 Ba (1 at 3.59, 2 at 3.70 and 1 at 3.71 Å)"}, "lowest_mixture_of_other_formulas": [{"formula": "BaZnAl3", "space_group": "I4mm", "share_of_atoms": 0.5, "formation_energy_eV_per_atom": -0.29, "structure_is_by_analogy": true}, {"formula": "BaPd2Al5", "space_group": "Immm", "share_of_atoms": 0.275, "formation_energy_eV_per_atom": -0.636, "structure_is_from": "OQMD"}, {"formula": "BaPdAl2", "space_group": "Cmcm", "share_of_atoms": 0.125, "formation_energy_eV_per_atom": -0.642, "structure_is_by_analogy": true}, {"formula": "Ba21Al40", "space_group": "P31m", "share_of_atoms": 0.1, "formation_energy_eV_per_atom": -0.298, "structure_is_from": "the Materials Project"}], "energy_above_that_mixture_meV_per_atom": 52}, "structure": {"cell": {"a": 6.639, "c": 18.46}, "sites": [["Ba", "6c", 0, 0, 0.2019], ["Pd", "3a", 0, 0, 0], ["Zn", "3b", 0, 0, 0.5], ["Al", "18h", 0.131, 0.869, 0.6213]], "relaxed_in": "r²SCAN", "before_relaxation": {"source": "a calculated one from the Alexandria database", "space_group": "R-3m", "cell": {"a": 6.672, "c": 18.602}, "sites": [["Ba", "6c", 0, 0, 0.2023], ["Pd", "3a", 0, 0, 0], ["Zn", "3b", 0, 0, 0.5], ["Al", "18h", 0.1314, 0.8686, 0.6208]]}}, "notes_on_the_results": {"notes": ["The formation energy is relative to bcc Ba, fcc Pd (ferromagnetic in r²SCAN, unlike the real metal; the moments lower that metal by about 10 meV per Pd atom), hcp Zn and fcc Al.", "No moments survive from a start with parallel spins.", "Its electrons could fill whole bands, but these overlap the next by at least 0.80 eV."]}, "run_times": {"relaxation_and_ground_state": ["The learned potential PET-MAD, first guess at the structure, which DFT may not use (10 atoms): 15 s on 4 vCPUs (AMD EPYC).", "r²SCAN single point, 4 runs (10 atoms): from 8 s (162 k-points, light settings) to 15 s (432 k-points) on 4 vCPUs (AMD EPYC), summing to 46 s.", "r²SCAN relaxation (10 atoms, 196 k-points, 5 steps): 6 s on 16 vCPUs (AMD EPYC).", "r²SCAN single point with band energies (10 atoms, 6×6×6 k-mesh, bands at 111 k-points): 7 s on 16 vCPUs (AMD EPYC).", "Together these used 7.5 vCPU-minutes."]}}